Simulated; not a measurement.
{"formula": "LaPd3", "space_group": "Pm-3m", "property": "relaxed structure and ground state", "method": {"name": "BLYP", "program": "dft", "in_general": "The crystal is relaxed with density functional theory in a plane-wave PAW code, using BLYP, a GGA functional, with spin. DFT starts from a learned potential's guess (PET-MAD or PET-OMat) where that lies near the starting structure, and from the starting structure too where the guess goes far. A few collinear magnetic orders are tried wherever a moment survives, and the relaxation keeps the starting symmetry unless such an order lowers it. All this is at 0 K, for perfectly ordered crystals, without zero-point energy, spin–orbit coupling, a Hubbard U or long-range dispersion forces."}, "values": {"volume_Å3_per_atom": 20.31, "density_g_per_cm3": 9.36, "formation_energy_eV_per_atom": -0.856, "band_gap_eV": 0.0, "magnetic_order": "none"}, "structure": {"cell": {"a": 4.331}, "sites": [["La", "1a", 0, 0, 0], ["Pd", "3c", 0, 0.5, 0.5]], "relaxed_in": "BLYP", "starting_structure": "a measured one from the Crystallography Open Database", "before_relaxation": {"space_group": "Pm-3m", "cell": {"a": 4.228}, "sites": [["La", "1a", 0, 0, 0], ["Pd", "3c", 0, 0.5, 0.5]]}}, "measured": ["Measured at an unlisted temperature: a = 4.228 Å (Croft and Levine, Journal of Applied Physics 53, 2122, 1982; COD 1523422). The relaxed volume is 7.5% larger."], "notes_on_the_results": {"notes": ["Relaxed LaPd₃: space group Pm-3m, 4 atoms in the primitive cell, 20.31 Å³ per atom, 9.36 g/cm³", "Neighbours: La has 12 Pd at 3.06 Å [cuboctahedron]. Pd has 4 La at 3.06 Å and 8 Pd at 3.06 Å [cuboctahedron].", "Formation energy: −0.856 eV per atom, from double hcp La (space group P6_3/mmc) and fcc Pd (space group Fm-3m, ferromagnetic in BLYP, unlike the real metal).", "Magnetism: no moments. No lower state came from starting with parallel spins.", "Band gap (BLYP): none, so it is a metal. The density of states at the Fermi level, averaged over about 0.1 eV, is 0.26 per eV per atom."]}, "run_times": {"this_calculation": ["BLYP single point, 4 runs (4 atoms): from 4 s (128 k-points, spin-polarised) to 4 s (500 k-points, spin-polarised, light settings) on 4 vCPUs (AMD EPYC), summing to 16 s.", "BLYP relaxation, 2 runs (4 atoms): 5 s (500 k-points, 5 steps) and 10 s (2,916 k-points, 4 steps) on 4 vCPUs (AMD EPYC).", "BLYP single point with band energies (4 atoms, 9×9×9 k-mesh, bands at 118 k-points): 5 s on 4 vCPUs (AMD EPYC).", "Together these used 2.4 vCPU-minutes."]}}